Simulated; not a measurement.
{"formula": "Fe2MnGa", "space_group": "F-43m", "property": "optical response and colour of a metal", "method": {"name": "r²SCAN", "program": "dft", "known_error": "In our tests on 21 metals, its reflectance near 633 nm missed the measured one by 4 percentage points in the median, but by 19 to 28 in copper, TiN and AuAl₂, and in an earlier test by 38 in VN."}, "notes": ["The spectrum is that of independent particles, without local fields or spin–orbit coupling. The free electrons' damping isn't calculated, but taken as 0.1 eV. The transitions between bands are smeared by 0.1 eV, and their lifetimes, which would smooth peaks and dips, are left out.", "A reflectance is a flat surface's at normal incidence, and the colour is that of its mirror reflection in daylight. They and ε are means over polarisations. The film is free-standing and has that mean ε, and the sunlight is AM1.5G. The sphere is far smaller than the wavelength, and a value for a range is a mean over photon energy. The dip is the lowest clear local minimum from 390 to 750 nm, and its place is only rough.", "These are the figures of the magnetic order that is given, and can change much with that order. The plasma energy and colour can be far off if the moments are false.", "The lowest plasmon is taken as the first energy at which ε₁ rises through zero with an ε₂ under 2, or under 5 if that zero is sharp. The strongest peak of energy loss can lie far higher. Over 8 eV ε₁ often grazes zero, so the plasmon can be many eV wide, and another zero could have counted. Its energy hasn't been tested against measurement.", "The remaining notes are on the crystal's structure and ground state.", "r²SCAN puts the magnetic metals Cr, Fe and Co too low in energy beside many of their compounds, so one that has been made can seem unstable, most of all where that element is among its competing phases.", "r²SCAN can give a metal moments that are too large, or that the real one lacks, and can choose the wrong order."], "structure": {"cell": {"a": 5.855}, "sites": [["Fe", "4a", 0, 0, 0], ["Fe", "4c", 0.25, 0.25, 0.25], ["Mn", "4b", 0.5, 0.5, 0.5], ["Ga", "4d", 0.75, 0.75, 0.75]], "relaxed_in": "r²SCAN", "starting_structure": "a calculated one from the Alexandria database"}, "values": {"unscreened_plasma_energy_of_free_electrons_eV": 5.64, "lowest_plasmon_eV": 15.89, "interband_onset_eV": null, "reflectance_percent": {"450 nm": 49, "550 nm": 52, "633 nm": 48, "650 nm": 48}, "permittivity_at_633_nm": {"ε1": 1.5, "ε2": 15}, "dip_in_reflectance": {"wavelength_nm": 630, "reflectance_percent": 48}, "interband_ε2": {"0.5 eV": 38, "0.75 eV": 31, "1 eV": 21, "1.25 eV": 17, "1.5 eV": 17, "2 eV": 15, "3 eV": 13, "5 eV": 6.8}, "colour_CIELAB": {"L*": 76, "a*": -1, "b*": 2, "C*": 2}, "sunlight_absorbed_by_an_opaque_piece_percent": 41, "daylight_through_a_10_nm_film_percent": 28, "absorption_of_a_small_sphere_in_water_um2_per_um3": {"400 to 700 nm": 17, "700 to 1350 nm": 7.2}, "mean_interband_ε2_from_800_to_2500_nm": 24}, "ground_state": {"method": "r²SCAN", "program": "dft", "energy_above_hull_meV_per_atom": 31, "magnetic_order": "ferromagnetic"}, "notes_on_the_results": {"notes": ["The mean ε₁ first rises through zero at 1.86 eV, but with an ε₂ of 15 that is too damped to count as a plasmon. The lowest zero that is sharp, or has little loss, is the plasmon at 15.89 eV.", "The mean ε₂ of the transitions between bands is already over 1 at 0.3 eV, the lowest energy that is looked at, so no onset is given. A clear window, in which it stays under 1 just above the plasmon, is looked for only where the plasmon lies under 5 eV.", "The absorption of a small sphere of it in water has no strong, clear peak between 0.5 and 5 eV, but rises to 71 μm² per μm³ by 5 eV. The sphere's plasmon needs ε₁ near −3.5 and a small ε₂."]}, "run_times": {"this_property": ["r²SCAN single point with independent-particle optics (4 atoms, 16×16×16 k-mesh, 68 bands, k·p interpolation between the k-points, spin-polarised): 99 s on 4 vCPUs (AMD EPYC)."]}}